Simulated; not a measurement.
{"title": "Diffusion of Na through NbC, by Nb vacancies", "series": ["Guests in NbC, on the Nb site", "Na in conducting carbides, on a metal's site"], "method": "Plane-wave PAW DFT in our DFT code, in a neutral periodic cell of the ideal crystal, of fixed size, at 0 K, with no zero-point energy or spin–orbit coupling. The learned potentials PET-MAD-S 1.6 and PET-OMat-S 1.0 proposed starting structures, and give none of the values. r²SCAN relaxed them with quicker settings: a 2×2×2 k-mesh, a smearing of 0.2 eV, coarser grids, larger cores for a host's late metals, and plane waves that fade out around 390 eV. r²SCAN's energies are single points at those structures, on a 5×5×5 mesh (interpolated from a coarser one) with that cutoff at 390 eV and a search for lower electronic and magnetic states, and are extrapolated from a smearing of 0.1 eV to none. PBEsol, RPBE and optB86b-vdW gave single points on the coarse mesh, with spin only where r²SCAN has moments and with those structures stretched to each one's own lattice, and take r²SCAN's correction for the mesh.", "search": "As the barrier was high, each potential led a search of its own. In the one that is kept, the potential found 40 forms and tried 268 paths between them. Over both, r²SCAN made 45 relaxations, screened the saddles that could matter by single points, and made 22 climbing-image elastic bands, from bent starts. No saddle's vibrations were calculated. The search allows one vacancy, within 5.8 Å of the guest, and at most one host atom on a wrong site, so it leaves out clusters of vacancies. This is diffusion through the perfect lattice, while in a real film grain boundaries are often much faster.", "definitions": "The migration barrier is the highest saddle of the lowest path found on which the guest can travel without end, over the defect's lowest form. The pair has to travel as a whole, so the vacancy must also get round the guest, or leave it and come back. A binding energy is positive where the two attract. The activation energies are the highest saddle over the lone guest on its site, with and without the cost of making the vacancy, and hold at low temperature while few guests are paired. But where a vacancy costs less than the binding energy, most guests on these sites are paired in equilibrium, so the one with equilibrium vacancies counts from the pair, and equals the migration barrier. Clusters aren't allowed for. A guest that prefers another sort of site has to pay that difference too. A removed host atom goes to a reservoir at either of two limits. Each is where the host meets that pure element (body-centred cubic Nb; diamond) or, if that comes first, where the other element's vacancies cost nothing. Each method has its own limits, which are named as in r²SCAN. These are outer bounds, which ignore antisites, the host's other compounds and any that the guest would form. A relaxation volume is by how much the defect would swell a free crystal, and directions are on the conventional cell's three axes.", "known_errors": "Against measurements, the main method's activation energies with equilibrium vacancies, taken at a pure element's chemical potential or midway between the two and not at these records' narrower limits, were 51% off on average (2.25 eV, and at worst 101% too high, for Mo in MoSi₂) for 10 cases in TiC, ZrC, NbC, NiAl, MoSi₂, TiSi₂, CoSi₂ and TiN, and 9 were too high. That misses our mark for the values. The other functionals erred alike. The cell's size and the search's limits explain a part. The rest, which wasn't tested, is probably that real samples are off stoichiometry, and diffuse by clusters of defects or along boundaries. So diffusion in a real film may be many decades faster. The barrier wasn't checked apart from the other terms. In tests, a final mesh 1.6 times as dense moved 9 barriers by 0.01 eV on average (0.4% of their size, and 0.03 eV at most), and 21 vacancies' formation energies by 0.03 eV on average (1.4% of their size, and 0.13 eV at most). Cells of twice the size moved 14 barriers by 0.09 eV on average (3.0% of their size, and 0.39 eV at most), and 12 vacancies' formation energies by 0.07 eV on average (2.3% of their size, and 0.29 eV at most). VASP in our DFT code's place moved 7 barriers by 0.01 eV on average (0.3% of their size, and 0.02 eV at most), and 4 vacancies' formation energies by 0.01 eV on average (0.3% of their size, and 0.02 eV at most). The search can miss a lower path or form. Of 53 routes that a test searched again, twice as hard and with other potentials, 4 ended with a saddle or a resting form over 0.1 eV lower, and 2 with one that much higher, by up to 23% of the barrier. Binding energies are less sure in proportion. The denser mesh moved 7 of them by 0.03 eV on average (9% of their size, and 0.06 eV at most), and the larger cells moved 10 by 0.04 eV (10%, and 0.14 eV at most).", "host": {"name": "NbC", "structure": "rock salt", "space_group": "Fm-3m (225)", "r²SCAN lattice constants, Å": [4.482, 4.482, 4.482], "r²SCAN bulk modulus, GPa": 311, "supercell": "128 sites, at least 12.68 Å from their images", "formation energy, eV per atom": {"r²SCAN": -0.69, "PBEsol": -0.63, "RPBE": -0.61, "optB86b-vdW": -0.65}, "r²SCAN mean Bader charges, e": {"Nb": 1.85, "C": -1.85}, "r²SCAN chemical potentials, in eV from the pure elements'": {"Nb-rich (where C vacancies cost nothing)": {"Nb": -1.32, "C": -0.06}, "C-rich": {"Nb": -1.38, "C": 0.0}}}, "values": {"migration barrier, eV": {"r²SCAN": 4.51, "PBEsol": 4.23, "RPBE": 4.06, "optB86b-vdW": 4.4}, "vacancy's formation energy, eV": {"against pure Nb": {"r²SCAN": 4.43, "PBEsol": 4.94, "RPBE": 4.22, "optB86b-vdW": 4.68}, "Nb-rich (where C vacancies cost nothing)": {"r²SCAN": 3.11, "optB86b-vdW": 3.5}, "C-rich": {"r²SCAN": 3.04, "optB86b-vdW": 3.38}}, "activation energy with equilibrium vacancies, eV": {"Nb-rich (where C vacancies cost nothing)": {"r²SCAN": 7.74, "optB86b-vdW": 8.04}, "C-rich": {"r²SCAN": 7.67, "optB86b-vdW": 7.91}}, "binding energy of the lowest pair, eV": {"r²SCAN": -0.12, "PBEsol": -0.13, "RPBE": -0.13, "optB86b-vdW": -0.13}, "activation energy at a fixed concentration of vacancies, eV": {"r²SCAN": 4.63, "PBEsol": 4.36, "RPBE": 4.19, "optB86b-vdW": 4.53}, "r²SCAN binding energy of a pair 5.49 Å apart, eV": -0.12, "the path's highest hop that moves the guest": {"in which": "the guest moves 3.02 Å", "its top over the lowest pair, eV": {"r²SCAN": 2.71, "PBEsol": 2.81, "RPBE": 2.55, "optB86b-vdW": 2.77}}, "directions": "That barrier is for travel in all three dimensions.", "agreement": "r²SCAN, PBEsol, RPBE and optB86b-vdW put the migration barrier from 4.06 to 4.51 eV, a spread of 10% of r²SCAN's value."}, "rates": {"about": "Each is log₁₀ of a rate in s⁻¹, as ν exp(−E/kT) with that functional's energy. ν is 4.2 THz, the frequency in a sine-shaped well of the limiting hop's r²SCAN height, length and mass. That leaves out the entropy and the number of equivalent hops, which can add two or more decades, and an error of 0.1 eV is 0.75 decades at 400 °C.", "one pair's passages over the highest saddle": {"100 °C": {"r²SCAN": -48.3, "PBEsol": -44.5, "RPBE": -42.3, "optB86b-vdW": -46.9}, "400 °C": {"r²SCAN": -21.1, "PBEsol": -19.0, "RPBE": -17.8, "optB86b-vdW": -20.3}, "800 °C": {"r²SCAN": -8.6, "PBEsol": -7.2, "RPBE": -6.5, "optB86b-vdW": -8.1}}}, "the lowest form, in r²SCAN": {"form": "The guest is on a site of Nb, 0.01 Å from its centre. Empty site: Nb (5.5 Å from the guest).", "guest's nearest atoms' distances, Å": {"C": [2.32, 2.32, 2.32, 2.33, 2.33, 2.33]}, "guest's Bader charge, e": 0.8, "guest's Bader volume, Å³": 6.0, "guest's moment, μB": 0.0, "relaxation volume, Å³": -1.5, "atoms around the guest (x y z from it, Å)": "C 0.00 0.00 2.32; C 0.00 2.32 -0.01; C 2.32 0.00 -0.01; C -0.01 -0.01 -2.33; C -2.33 0.00 -0.01; C 0.00 -2.33 -0.01; Nb 2.21 0.00 -2.23; Nb 0.00 2.21 -2.23; Nb -0.01 -2.21 2.22; Nb -2.21 -0.01 2.23; Nb -2.24 2.20 0.00; Nb 2.20 -2.24 0.00; Nb 2.22 2.22 -0.05; Nb -2.22 -2.22 -0.02; Nb -0.02 -2.22 -2.23; Nb -2.22 -0.02 -2.23; Nb 2.21 0.04 2.26; Nb 0.04 2.21 2.27"}, "the highest saddle, in r²SCAN": {"on a hop in which": "an atom of Nb moves 3.25 Å", "guest's nearest atoms' distances, Å": {"C": [2.3, 2.34, 2.34, 2.34, 2.37, 2.39]}, "guest's Bader charge, e": 0.8, "guest's Bader volume, Å³": 6.3, "guest's moment, μB": 0.0, "relaxation volume, Å³": 4.5, "atoms around the guest (x y z from it, Å)": "C 0.00 -0.09 -2.30; C -0.13 0.06 2.33; C 2.34 -0.08 0.03; C -0.90 1.19 1.81; C 0.00 -2.37 0.04; C -2.38 -0.14 0.01; Nb 2.22 -0.07 -2.18; Nb -2.21 -0.07 -2.19; Nb -2.36 2.08 0.02; Nb -0.01 -2.31 -2.16; Nb 0.28 2.80 1.46; Nb 2.25 -0.05 2.24; Nb 2.20 -2.29 0.05; Nb 0.00 2.17 -2.32; Nb -2.21 -2.30 0.02; Nb 0.01 -2.29 2.23; Nb 2.48 2.12 -0.05; Nb -2.39 -0.23 2.35"}, "path": {"about": "Energies here are r²SCAN's with the quicker settings, over form A, which is the lowest with the final ones. These hops can be repeated without end, and each round advances the guest by 1.58 Å along [0 1 -1] on average.", "forms": {"A": {"energy, eV": 0.0, "form": "The guest is on a site of Nb, 0.01 Å from its centre. Empty site: Nb (5.5 Å from the guest)."}, "B": {"energy, eV": 0.17, "form": "The guest is on a site of Nb, 0.01 Å from its centre. Empty site: Nb (4.5 Å from the guest)."}, "C": {"energy, eV": 2.69, "form": "The guest is on a site of Nb, 0.12 Å from its centre. Empty or shared sites: C (2.1 Å from the guest), Nb (4.4 Å from the guest). An atom of C (2.2 Å from the guest) lies off the sites, 1.51 Å from an atom of C."}, "D": {"energy, eV": 0.83, "form": "The guest is on a site of Nb, 0.14 Å from its centre. Empty or shared sites: C (2.1 Å from the guest), Nb (3.1 Å from the guest). An atom of C (2.4 Å from the guest) lies off the sites, 1.39 Å from an atom of C."}, "E": {"energy, eV": 0.96, "form": "The guest is on a site of Nb, 0.26 Å from its centre. Empty or shared sites: C (2.0 Å from the guest), Nb (2.9 Å from the guest). An atom of C (3.4 Å from the guest) lies off the sites, 1.39 Å from an atom of C."}, "F": {"energy, eV": 0.51, "form": "The guest is on a site of Nb, 0.08 Å from its centre. Empty site: Nb (3.1 Å from the guest)."}}, "hops": [{"from": "B", "to": "C", "in which": "an atom of C moves 2.15 Å", "top, eV": 3.67}, {"from": "C", "to": "D", "in which": "an atom of Nb moves 3.25 Å", "top, eV": 4.42}, {"from": "D", "to": "E", "in which": "an atom of C moves 1.55 Å", "top, eV": 2.05}, {"from": "E", "to": "F", "in which": "an atom of C moves 2.1 Å", "top, eV": 3.24}, {"from": "F", "to": "F", "in which": "the guest moves 3.02 Å", "top, eV": 2.72}, {"from": "F", "to": "E", "in which": "an atom of C moves 2.1 Å", "top, eV": 3.24}, {"from": "E", "to": "D", "in which": "an atom of C moves 1.55 Å", "top, eV": 2.05}, {"from": "D", "to": "C", "in which": "an atom of Nb moves 3.25 Å", "top, eV": 4.42}, {"from": "C", "to": "B", "in which": "an atom of C moves 2.15 Å", "top, eV": 3.67}]}, "notes_on_the_results": {"doubts": ["In PBEsol and RPBE, unlike r²SCAN, this ideal crystal would gain by forming vacancies or its elements at any chemical potentials, so they have no values at the limits. In PBEsol that may come only from a slight distortion of the perfect supercell."]}, "run_times": ["r²SCAN relaxation of the perfect supercell, in our DFT code (128 atoms): 99 s on 16 vCPUs (AMD EPYC).", "r²SCAN single points at the full cutoff, on the fine mesh with a search for lower electronic states, and on the coarse mesh, in our DFT code, 2 runs (127 to 128 atoms): 658 to 736 s each on 16 vCPUs (AMD EPYC).", "single points in PBEsol, RPBE, optB86b-vdW, in our DFT code, 2 runs (127 to 128 atoms): 96 s each on 8 vCPUs (AMD EPYC).", "relaxations of a reference crystal or molecule in each functional, in our DFT code, 8 runs (1 to 8 atoms): 4 to 18 s each on 8 vCPUs (AMD EPYC).", "a search for forms and paths with the learned potential PET-OMat-S 1.0, which only proposes structures (127 atoms): 2,153 s on 8 vCPUs (AMD EPYC).", "a stretch of the search for the lowest path, which is many r²SCAN relaxations and elastic bands, in our DFT code, 2 runs (127 atoms): 256 to 330 s each on one H100.", "a search for forms and paths with the learned potential PET-MAD-S 1.6, which only proposes structures (127 atoms): 4,294 s on 8 vCPUs (Intel Xeon).", "r²SCAN single points at the full cutoff, on the fine mesh with a search for lower electronic states, and on the coarse mesh, in our DFT code, 4 runs (127 to 128 atoms): 27 to 29 s each on one H100.", "single points in PBEsol, RPBE, optB86b-vdW, in our DFT code, 2 runs (127 to 128 atoms): 10 to 19 s each on one H100.", "a search for single sites' forms with the learned potential PET-OMat-S 1.0, which only proposes structures, 2 runs (127 to 128 atoms): 80 to 439 s each on 4 vCPUs (AMD EPYC).", "r²SCAN relaxations of one site, in our DFT code, 2 runs (127 to 128 atoms): 175 to 807 s each on 8 vCPUs (AMD EPYC, AMD EPYC 9755)."]}